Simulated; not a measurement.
{"formula": "LuTi2Ga4", "space_group": "I4/mmm", "property": "a calculation that gave no result", "of": {"calculation": "magnetocrystalline anisotropy", "settings": {"functional": "r2SCAN", "self-consistent": false}}, "method": {"name": "magnetocrystalline anisotropy, for the crystal as relaxed in r²SCAN", "program": "dft"}, "notes": ["The remaining notes are on the crystal's structure and ground state.", "r²SCAN can give a metal moments that are too large, or that the real one lacks, and can choose the wrong order."], "structure": {"cell": {"a": 6.615, "c": 5.518}, "sites": [["Lu", "2a", 0, 0, 0], ["Ti", "4d", 0, 0.5, 0.25], ["Ga", "8h", 0.3042, 0.3042, 0]], "relaxed_in": "r²SCAN", "starting_structure": "a calculated one from the Materials Project"}, "ground_state": {"method": "r²SCAN", "program": "dft", "energy_above_hull_meV_per_atom": 0, "magnetic_order": "antiferromagnetic"}, "notes_on_the_results": {"notes": ["The anisotropy is not settled, since the spins' response to spin–orbit coupling could not be solved."]}, "run_times": {"this_calculation": ["r²SCAN single point with force-theorem magnetic anisotropy, stopped by an error (14 atoms, 224 k-points, spin-polarised): 65 s on 16 vCPUs (AMD EPYC)."]}}